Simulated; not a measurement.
{"formula": "(C10H10N2I)(PF6)", "space_group": "C2/m", "property": "lattice thermal conductivity", "of": {"temperature_K": 600}, "method": {"name": "the phonons' Boltzmann equation by relaxation times, with three-phonon and isotope scattering, and wave-like tunnelling between branches, on forces from r²SCAN+rVV10", "program": "The DFT code and phono3py 4.13, with our own scripts for the force constants", "known_error": "In our tests near 300 K, some in PBEsol, crystals that were too anharmonic for this method or had imaginary modes came out at 0.3 to 4 times the measured value."}, "notes": ["Hydrogen's zero-point motion is large, and its effect on the force constants is left out. An element's sites are numbered in the order in which the structure lists them.", "Wavevectors q are in the reciprocal axes of the conventional cell.", "The values leave out spin–orbit coupling.", "The remaining notes are on the crystal's structure and ground state.", "In a crystal of molecules, the gap in r²SCAN+rVV10 was typically 35 to 45% narrower than by G₀W₀ in our tests.", "With spin–orbit coupling a gap in r²SCAN+rVV10 is usually too narrow, so it needn't be nearer the real one than the gap without."], "caution": "Some of these results are doubtful; see the notes after them.", "structure": {"cell": {"a": 13.585, "b": 6.497, "c": 8.157, "beta": 105.55}, "sites": [["C", "4i", 0.17, 0, 0.4872], ["C", "4i", 0.1675, 0, 0.6565], ["C", "4i", 0.2636, 0, 0.4507], ["C", "4i", 0.2588, 0, 0.784], ["C", "4i", 0.3501, 0, 0.7391], ["H", "4i", 0.101, 0, 0.3835], ["H", "4i", 0.0956, 0, 0.6895], ["H", "4i", 0.2701, 0, 0.3213], ["H", "4i", 0.2596, 0, 0.9171], ["H", "4i", 0.4236, 0, 0.8322], ["P", "2a", 0, 0, 0], ["N", "4i", 0.3511, 0, 0.5754], ["I", "2d", 0, 0.5, 0.5], ["F", "4i", 0.1219, 0, 0.0883], ["F", "8j", 0.0153, 0.176, 0.8686]], "relaxed_in": "r²SCAN+rVV10", "starting_structure": "a measured one from the Crystallography Open Database"}, "values": {"conductivity_W_per_m_K": null}, "ground_state": {"method": "r²SCAN+rVV10", "program": "dft", "energy_above_hull_meV_per_atom": 203, "magnetic_order": "none"}, "notes_on_the_results": {"notes": ["The conductivity isn't settled, since the fitted force constants give imaginary phonons, among them one of 7i cm⁻¹ at q = (11/12, 5/12, −1/2) (in the Brillouin zone of C2/m), with 97% of its kinetic energy on F (61% on F2 and 35% on F1), which may be the fit's error or a real instability.", "With the imaginary modes simply left out, phono3py gives 9.5 W/(m K) at 600 K, as a mean over directions, with principal values from 5.8 to 15. That is by relaxation times and tunnelling, and without four-phonon scattering. It may be far off, and counts as no value. In our test in DFT, five real crystals with modes of up to 110i cm⁻¹ came out at 0.3 to 1.9 times their measured conductivities.", "Its harmonic spectrum, by frozen waves, leaves it unsettled whether any mode is imaginary. The lowest came out at 12i cm⁻¹ at q = (0, 0, 1/2).", "The remaining notes are on the crystal's structure and ground state.", "Its volume ends 7% smaller than in the measured structure from which it began. The calculation leaves out thermal and zero-point expansion."]}, "run_times": {"this_property": ["Drawing of randomly displaced supercells: 3 s on 4 vCPUs (AMD EPYC).", "r²SCAN+rVV10 single point, 74 runs: from 6 s (90 atoms, 4 k-points) to 40 s (150 atoms, 4 k-points) on 16 vCPUs, summing to 20 min.", "r²SCAN DFPT permittivity and Born charges with their ground state (30 atoms, 30 k-points, further k-points of its own for the field's response): 23 s on 16 vCPUs (Intel Xeon).", "phono3py, harmonic phonons, after a fit of force constants to given forces (30 atoms, 210 q-points): 5.5 min on 16 vCPUs (AMD EPYC).", "phono3py, phonon Boltzmann transport by relaxation times with three-phonon scattering, after a fit of force constants to given forces (30 atoms, 210 q-points): 10 min on 16 vCPUs (AMD EPYC).", "Together these used 9.6 vCPU-hours."]}}